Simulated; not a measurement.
{"formula": "Ca2Pd4GaGe3", "space_group": "P-4m2", "property": "electric field gradients and quadrupole couplings", "method": {"name": "r²SCAN", "program": "our DFT code", "known_error": "In our tests on 74 crystals, 83 quadrupole couplings of various elements lay typically 10% from the measured ones, and within 25% four times in five, though small ones can be far off."}, "notes": ["The gradients are for atoms at rest. Vzz is the tensor's principal value of largest size. A coupling is the size of eQVzz/h, for the isotope's tabulated quadrupole moment Q (Stone, IAEA, INDC(NDS)-0833, 2021). A site's number counts its element's sites in the structure's order."], "caution": "Some of these results are doubtful; see the notes after them.", "values": {"sites": {"Ca": {"Vzz_1e21_V_per_m2": 0.76, "asymmetry": 0.47, "isotope": "43Ca", "quadrupole_coupling_size_MHz": 0.752, "highest_NQR_line_MHz": 0.158}, "Pd1": {"Vzz_1e21_V_per_m2": 3.36, "asymmetry": 0.0, "isotope": "105Pd", "quadrupole_coupling_size_MHz": 53.6, "highest_NQR_line_MHz": 16.1}, "Pd2": {"Vzz_1e21_V_per_m2": 3.63, "asymmetry": 0.0, "isotope": "105Pd", "quadrupole_coupling_size_MHz": 58.0, "highest_NQR_line_MHz": 17.4}, "Pd3": {"Vzz_1e21_V_per_m2": 3.95, "asymmetry": 0.06, "isotope": "105Pd", "quadrupole_coupling_size_MHz": 63.0, "highest_NQR_line_MHz": 18.9}, "Ga": {"Vzz_1e21_V_per_m2": -4.3, "asymmetry": 0.0, "Vzz_axis": "along c", "isotope": "69Ga", "quadrupole_coupling_size_MHz": 17.8, "highest_NQR_line_MHz": 8.88}, "Ge1": {"Vzz_1e21_V_per_m2": -6.57, "asymmetry": 0.0, "isotope": "73Ge", "quadrupole_coupling_size_MHz": 31.1, "highest_NQR_line_MHz": 5.19}, "Ge2": {"Vzz_1e21_V_per_m2": -1.64, "asymmetry": 0.38, "isotope": "73Ge", "quadrupole_coupling_size_MHz": 7.77, "highest_NQR_line_MHz": 1.28}}}, "structure": {"cell": {"a": 4.252, "c": 10.349}, "sites": [["Ca", "2g", 0, 0.5, 0.2509], ["Pd", "1a", 0, 0, 0], ["Pd", "1b", 0.5, 0.5, 0], ["Pd", "2g", 0, 0.5, 0.6336], ["Ga", "1c", 0.5, 0.5, 0.5], ["Ge", "1d", 0, 0, 0.5], ["Ge", "2g", 0, 0.5, 0.8711]], "relaxed_in": "r²SCAN", "starting_structure": "a calculated one from the Alexandria database"}, "ground_state": {"method": "r²SCAN", "program": "our DFT code", "energy_above_hull_meV_per_atom": 29, "magnetic_order": "none"}, "notes_on_the_results": {"notes": ["By Löwdin's projections, Ga's p orbital along the axis of Vzz holds 0.87 electrons, and the two across it 0.68 each on average. These counts move charge from anions to cations, so they compare only between sites with like neighbours, and to about 0.03 electron. In our tests an imbalance of under 0.2 electron followed the gradient poorly.", "The gradient at Pd1, Pd2 and Pd3 is what is left of large parts that cancel. In our repeats of gradients over 0.3 × 10²¹ V/m² that passed our other checks, our DFT code's and VASP's sizes differed by over a quarter at 3 of 36 sites of Pd and 12 of 55 of Pt.", "At Ca, Pd1, Pd2, Pd3, Ge1 and Ge2, a coarser mesh of k-points may change the gradient by up to a quarter, or by 0.04 × 10²¹ V/m² where it is small."]}, "run_times": {"this_property": ["Our DFT code, r²SCAN single point with electric field gradients (10 atoms, 2,250 k-points): 27 s on 16 vCPUs (AMD EPYC).", "Our DFT code, r²SCAN single point with electric field gradients (10 atoms, 968 k-points): 1.7 min on 4 vCPUs (Intel Xeon).", "Our DFT code, r²SCAN single point (10 atoms, 486 k-points): 95 s on 4 vCPUs (Intel Xeon).", "Together these used 20 vCPU-minutes."]}}